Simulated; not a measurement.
{"formula": "LiPu(HF2)2F2", "space_group": "P2_1/c", "property": "effective masses", "method": {"name": "r²SCAN without spin–orbit coupling or phonons, as the bare bands' conductivity masses, averaged over each edge's carriers at 300 K", "program": "The DFT code and BoltzTraP2 26.3.1"}, "notes": ["A carrier's mass is the harmonic mean over directions.", "The distance to the next band is the least at one k-point, among the states within 0.1 eV of the edge.", "A density-of-states mass is that of one band with both spins which would hold as many carriers.", "The moments are held in their order, which a real crystal may have lost at 300 K. Another order, even of nearly the same energy, can halve or double a heavy mass.", "Values are capped at 50 mₑ. A heavier mass is only rough, and the interpolation's noise can make it far too light.", "In reality an actinide's 5f bands are much changed by spin–orbit coupling and by correlation, which are left out, so the figures for any edge that is made of them are only a rough guide.", "Coordinates of k are in the reciprocal axes of the conventional cell.", "The remaining notes are on the crystal's structure and ground state.", "A partly filled 5f shell has several states in r²SCAN, and a calculation can end in one that is up to 0.1 eV per atom above the lowest, with another gap and another ranking of the magnetic orders.", "r²SCAN puts the filled 5f levels of plutonium too high and the empty ones too low, so the real gap may be much wider than r²SCAN's, as it was by 1.5 to 2 eV in our tests of three dioxides.", "With spin–orbit coupling a gap in r²SCAN is usually too narrow, so it needn't be nearer the real one than the gap without.", "r²SCAN can choose the wrong magnetic order, or give one to a crystal that really has none."], "caution": "Some of these results are doubtful; see the notes after them.", "values": {"electron_mass_mₑ": 41, "electron_masses_by_direction_mₑ": {"along a": 18, "normal to the ab plane": "over 50", "along b": "over 50"}, "electron_density_of_states_mass_mₑ": 14, "effective_density_of_conduction_states_at_300_K_per_cm3": 1.4e+21, "conduction_bottom_at": "zone-boundary point k = (0.5, 0, 0)", "distance_to_the_next_conduction_band_of_its_spin_eV": 0.0, "distance_to_the_conduction_bottom_of_the_other_spin_eV": 1.61, "hole_mass_mₑ": "over 50", "hole_masses_by_direction_mₑ": {"along a": "over 50", "along b": "over 50", "normal to the ab plane": "over 50"}, "hole_density_of_states_mass_mₑ": 27, "effective_density_of_valence_states_at_300_K_per_cm3": 3.5e+21, "valence_top_at": "zone-boundary point k = (0, 0.5, 0.5)", "distance_to_the_next_valence_band_of_its_spin_eV": 0.0, "distance_to_the_valence_top_of_the_other_spin_eV": "over 3"}, "structure": {"cell": {"a": 4.062, "b": 6.223, "c": 9.749, "beta": 110.03}, "sites": [["Li", "2a", 0, 0, 0], ["Pu", "2d", 0.5, 0, 0.5], ["H", "4e", 0.4293, 0.0771, 0.8159], ["F", "4e", -0.0005, 0.698, 0.9534], ["F", "4e", 0.3107, 0.1411, 0.8941], ["F", "4e", 0.4069, 0.5043, 0.7488]], "relaxed_in": "r²SCAN", "starting_structure": "a calculated one from the Alexandria database"}, "ground_state": {"method": "r²SCAN", "program": "dft", "energy_above_hull_meV_per_atom": 94, "magnetic_order": "ferromagnetic", "kind_of_order_is_decided_in_this_method": false}, "notes_on_the_results": {"notes": ["Electrons, whose edge lies at the zone-boundary point k = (0.5, 0, 0): 17.6 mₑ along a, 120 normal to the ab plane and 120 along b, with a harmonic mean of 40.8. Their density-of-states mass, that of one band with both spins which would hold as many carriers as all their valleys do, is 14.3 mₑ. At the edge's own wavevector, the next band of its spin lies 0.04 eV higher. Among the states within 0.1 eV of the edge, that vertical distance falls to zero. The other spin's edge lies about 1.61 eV higher.", "Holes, whose edge lies at the zone-boundary point k = (0, 0.5, 0.5): 51 mₑ along a, 290 along b and 1200 normal to the ab plane, with a harmonic mean of 120. Their density-of-states mass, that of one band with both spins which would hold as many carriers as all their valleys do, is 26.7 mₑ. Two bands of one spin meet at the edge, to within 5 meV. The other spin's edge lies about 4.90 eV lower.", "HSE06 puts the valence top at Γ, so the holes' masses may differ from these.", "The gap of these bands, 1.08 eV, is well under HSE06's, 3.80, so their edges may be other states than the real ones, or have other shapes.", "The remaining notes are on the crystal's structure and ground state.", "The ground state's moments on plutonium are the spins alone, without the orbital moments that spin–orbit coupling brings. The real moments on plutonium, and their order, may be quite different, or they may vanish.", "The magnetic order is undecided, since the lowest states are too close to rank with confidence.", "The gap depends on the order: in r²SCAN and on the same k-points, another state, with opposed spins and no net moment, has a gap that is 0.08 eV wider."], "on_the_method": {"known_error": "We have no test on magnets or on bands as narrow as its electrons' and holes', whose masses depend strongly on the functional, and whose real carriers often hop as small polarons."}}, "run_times": {"this_property": ["r²SCAN single point with band energies, 5 runs (20 atoms, 160 k-points, spin-polarised): from 50 s to 2.8 min (both of those: bands at 320 k-points) on 16 vCPUs, summing to 7.6 min.", "BoltzTraP2, band interpolation and Boltzmann transport (20 atoms, 8 bands, 74 irreducible k-points): 5 s on 4 vCPUs (Intel Xeon).", "Together these used 2.0 vCPU-hours."]}}